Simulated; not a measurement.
{"formula": "C12H17NO5S", "space_group": "P-1", "property": "spin–orbit splittings at the band edges", "method": {"name": "r²SCAN with spin–orbit coupling", "program": "dft", "known_error": "In our tests on 11 semiconductors with no atom heavier than tellurium, r²SCAN's split-off energies were typically 5% under the measured ones (in Carrier and Wei, arXiv:cond-mat/0403409), while its gaps are usually too narrow, and its spin splittings have had only one test against measurement (Sakano et al., arXiv:1205.3005)."}, "notes": ["The bands, and so the gap, were made self-consistent with spin–orbit coupling, with no atom moved.", "The crystal has an inversion, which with time reversal keeps every level twofold, so no band's spins are split.", "Coordinates of k are in the reciprocal axes of the conventional cell.", "The remaining notes are on the crystal's structure and ground state.", "In a crystal of molecules, the gap in r²SCAN+rVV10 was typically 35 to 45% narrower than by G₀W₀ in our tests."], "values": {"r²SCAN_gap_without_the_coupling_eV": 4.18, "r²SCAN_gap_with_the_coupling_eV": 4.18, "valence_top_at": "zone-boundary point k = (0.5, −0.5, 0)", "conduction_bottom_at": "zone-boundary point k = (0.5, 0, 0)", "valence_spin_splitting_meV": 0, "valence_spin_splitting_coefficient_α_eV_Å": 0, "conduction_spin_splitting_meV": 0, "conduction_spin_splitting_coefficient_α_eV_Å": 0}, "structure": {"cell": {"a": 4.669, "b": 11.046, "c": 12.382, "alpha": 95.28, "beta": 99.64, "gamma": 92.25}, "sites": [["C", "2i", 0.0423, 0.1915, 0.2549], ["C", "2i", 0.025, 0.527, 0.2448], ["C", "2i", 0.0529, 0.0325, 0.6683], ["C", "2i", 0.1359, 0.5481, 0.1405], ["C", "2i", 0.1619, 0.049, 0.3908], ["C", "2i", 0.1746, 0.8906, 0.803], ["C", "2i", 0.2072, 0.161, 0.3518], ["C", "2i", 0.2247, 0.0028, 0.7645], ["C", "2i", 0.2474, 0.3578, 0.5119], ["C", "2i", 0.3194, 0.2044, 0.8782], ["C", "2i", 0.4514, 0.6924, 0.0814], ["C", "2i", 0.4601, 0.0942, 0.8241], ["H", "2i", 0.0363, 0.4294, 0.9243], ["H", "2i", 0.0581, 0.39, 0.7204], ["H", "2i", 0.0814, 0.2791, 0.2257], ["H", "2i", 0.0888, 0.1197, 0.6375], ["H", "2i", 0.1525, 0.543, 0.7724], ["H", "2i", 0.0824, 0.3993, 0.4562], ["H", "2i", 0.1413, 0.2983, 0.5601], ["H", "2i", 0.1502, 0.2365, 0.0193], ["H", "2i", 0.1628, 0.2382, 0.8133], ["H", "2i", 0.1981, 0.4974, 0.3056], ["H", "2i", 0.1598, 0.9116, 0.0779], ["H", "2i", 0.2424, 0.4695, 0.1083], ["H", "2i", 0.2919, 0.1042, 1.007], ["H", "2i", 0.2894, 0.026, 0.4666], ["H", "2i", 0.3059, 0.8668, 0.8778], ["H", "2i", 0.3942, 0.4266, 0.5645], ["H", "2i", 0.4223, 0.8709, 0.2373], ["O", "2i", 0.3516, 0.6498, 0.1663], ["O", "2i", 0.3413, 0.7942, 0.492], ["O", "2i", 0.3522, 0.9595, 0.096], ["O", "2i", 0.371, 0.6534, 0.9858], ["O", "2i", 0.4233, 0.6511, 0.6378], ["N", "2i", 0.1711, 0.165, 0.964], ["S", "2i", 0.4598, 0.2693, 0.433]], "relaxed_in": "r²SCAN+rVV10", "starting_structure": "a measured one from the Crystallography Open Database"}, "ground_state": {"method": "r²SCAN+rVV10", "program": "dft", "energy_above_hull_meV_per_atom": 191, "magnetic_order": "none"}, "notes_on_the_results": {"notes": ["Without the coupling, neither edge is a threefold level that lies clear of the other bands, so no split-off energy is given.", "The remaining notes are on the crystal's structure and ground state.", "Its volume ends 7% smaller than in the measured structure from which it began. The calculation leaves out thermal and zero-point expansion."]}, "run_times": {"this_property": ["r²SCAN single point, 2 runs (72 atoms): 19 s (16 k-points) and 35 s (72 k-points) on 16 vCPUs (Intel Xeon).", "r²SCAN single point with band energies, 3 runs (72 atoms, 16 k-points): from 17 s (bands at 15 k-points) to 72 s (bands at 75 k-points) on 16 vCPUs (Intel Xeon), summing to 2.0 min.", "r²SCAN+SOC single point with band energies (72 atoms, 16 k-points, with a search for the band edges over many further k-points): 58 s on 16 vCPUs (Intel Xeon).", "Together these used 62 vCPU-minutes."]}}